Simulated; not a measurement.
{"formula": "Cs2KTbCl6", "space_group": "Fm-3m", "property": "large polarons", "method": {"name": "r²SCAN+rVV10, by Fröhlich's model and Feynman's solution of it, from the band masses, the Born charges and the vibrations at Γ, with the response to a field in r²SCAN", "program": "our DFT code", "known_error": "In our tests on six simple semiconductors and halides, the electrons' coupling lay within 20% of the value that follows from measurements in five (listed by Devreese, arXiv:cond-mat/0004497) and was half of it in CuCl (whose measured phonon we took from memory), and holes, edges of d or f bands and compounds of Pb, Bi or Po weren't tested; none of those tests used our PAW files with 4f in the core."}, "notes": ["With 4f held in the core, the band edges are those of the other electrons, and the real crystal may have a 4f level between them.", "Masses are in electron masses, at the polar phonons' energy from each band edge, and α is the Fröhlich coupling. The model leaves out short-range forces, which can trap a carrier whatever its α.", "The remaining notes are on the crystal's structure and ground state.", "A real form can lie above another if it is made at high pressure or temperature. DFT can also misrank two forms, as r²SCAN puts rutile above anatase, and hcp Co above bcc.", "Tb is calculated as trivalent, with its 4f electrons held in the core, so their moment and levels are left out. Its PAW file is pslibrary's, regenerated with an added f projector that was set by agreement with VASP.", "The gap in r²SCAN+rVV10 is usually too narrow, but the 4f levels that are left out, above all Pr's and Tb's, can really lie inside a wide gap, and make the real one narrower still."], "caution": "Some of these results are doubtful; see the notes after them.", "structure": {"cell": {"a": 11.095}, "sites": [["Cs", "8c", 0.25, 0.25, 0.25], ["K", "4a", 0, 0, 0], ["Tb", "4b", 0.5, 0.5, 0.5], ["Cl", "24e", 0.2635, 0, 0]], "relaxed_in": "r²SCAN+rVV10", "starting_structure": "a calculated one from the Materials Project"}, "values": {"electron_frohlich_coupling": null, "electron_polaron_binding_meV": null, "electron_polaron_mass_m_e": null, "hole_frohlich_coupling": null, "hole_polaron_binding_meV": null, "hole_polaron_mass_m_e": null, "mean_longitudinal_polar_phonon_meV": null}, "ground_state": {"method": "r²SCAN+rVV10", "program": "our DFT code", "energy_above_hull_meV_per_atom": 13, "magnetic_order_without_4f_moments": "none"}, "notes_on_the_results": {"notes": ["A vibration at Γ is imaginary, at 43i cm⁻¹, so the crystal would distort. That vibration's kinetic energy is 100% Cl.", "ε∞ is 2.53. What follows is for the undistorted crystal, and leaves out any vibration that stays imaginary with the long wave's own field. By the others, 1/ε∞ − 1/ε₀, as a mean over directions, is 0.318. The longitudinal polar modes that screen most lie between 6 and 37 meV. One mean stands for them only roughly. Of all this, only ε∞ counts as a value.", "Electrons, at Γ: the conductivity mass is 1.3, and α uses ⟨√m⟩² = 1.3, over 3 bands. Summed over the polar modes, α is 12.05, and with a mean phonon of 14 meV the length √(ħ/2mω) is 14.1 Å. The polaron is bound by 259 meV, and its mass is 460. The bands' mixing, which is left out, would make the polaron heavier. By direction and band, the masses run from about 0.82 to 5.0 or more, so one mass stands for them only roughly. The polaron's binding and mass are unsure, since so strongly coupled a carrier may well trap itself and hop, which a large polaron's model doesn't describe. None of these numbers for the electrons counts as a value, since the crystal would distort.", "Holes, at Γ: the conductivity mass is 2.7, and α uses ⟨√m⟩² = 3.2, over 3 bands. Summed over the polar modes, α is 18.46, and with a mean phonon of 14 meV the length √(ħ/2mω) is 9.2 Å. The polaron is bound by 554 meV, and its mass is 7500. The bands' mixing, which is left out, would make the polaron heavier. By direction and band, the masses run from about 1.5 to 31 or more, so one mass stands for them only roughly. The polaron's binding and mass are unsure, since so strongly coupled a carrier may well trap itself and hop, which a large polaron's model doesn't describe. None of these numbers for the holes counts as a value, since the crystal would distort.", "The remaining notes are on the crystal's structure and ground state.", "Another structure of this formula, one from Alexandria in space group P2_1/c, lies 10 meV per atom below the crystal."]}, "run_times": {"this_property": ["Our DFT code, r²SCAN+rVV10 finite-difference Γ-point phonons with their ground state (10 atoms, 3×3×3 k-mesh): 4.8 min on 16 vCPUs (Intel Xeon).", "Our DFT code, r²SCAN DFPT permittivity and Born charges with their ground state (10 atoms, 3×3×3 k-mesh, 4×4×4 k-mesh for the field's response in a reduced basis, 8×8×8 k-mesh for the sum of the electric susceptibility): 2.8 min on 4 vCPUs (AMD EPYC).", "Our DFT code, r²SCAN+rVV10 single point with band energies (10 atoms, 3×3×3 k-mesh, bands at 49 k-points): 6 s on 16 vCPUs (Intel Xeon).", "Together these used 89 vCPU-minutes."]}}